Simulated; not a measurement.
{"formula": "La5Rh", "space_group": "C2/m", "property": "magnetic moments under pressure", "method": {"name": "r²SCAN, from cells of slightly less and more volume with the shape and atoms relaxed, at 0 K", "program": "dft", "known_error": "In our tests of r²SCAN on three strongly magnetic metals, the net moment's fall with pressure was within 12% of the measured one in two of them, but three times too small in YFe₂, and in 29 crystals whose d ln m/d ln V was 1 or more, another meta-GGA found no magnetic order in half, and typically differed by a factor of two in the rest."}, "caution": "The crystal's structure or ground state is in some doubt; see the notes after the results.", "structure": {"cell": {"a": 12.493, "b": 3.915, "c": 8.648, "beta": 107.42}, "sites": [["La", "2a", 0, 0, 0], ["La", "4i", 0.3206, 0, 0.1809], ["La", "4i", 0.3818, 0, 0.6131], ["Rh", "2c", 0, 0, 0.5]], "relaxed_in": "r²SCAN", "starting_structure": "a calculated one from the Alexandria database"}, "values": {"log_moment_slope_with_log_volume": 2.78, "hydrostatic_bulk_modulus_GPa": 25.0}, "ground_state": {"method": "r²SCAN", "program": "dft", "energy_above_hull_meV_per_atom": 56, "magnetic_order": "antiferromagnetic"}, "notes_on_the_results": {"notes": ["With 2% less and more volume (steps of 0.02 in ln V), and the shape and atoms relaxed, in the same magnetic order, the pressure changes by +0.51 and −0.49 GPa, which is a bulk modulus of 25.0 GPa. Each 1% of volume changes a by 0.35%, b by 0.17% and c by 0.48%, and the angles too.", "The integral of the spin density's size, which is 0.42 μB per atom, changes by −6.07% when squeezed and by +5.03% when stretched, so d ln m/d ln V is 2.78.", "The remaining notes are on the crystal's structure and ground state.", "Only some starts reach its moments, and DFT often gives such a metal moments that the real one lacks, so this one's may not be real."]}, "run_times": {"this_property": ["r²SCAN relaxation in a fixed cell, 7 runs (12 atoms, 225 k-points, spin-polarised): from 54 s (3 steps) to 4.5 min (4 steps) on 16 vCPUs, summing to 21 min."]}}